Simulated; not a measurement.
{"formula": "InAl3As4", "space_group": "P-43m", "property": "a dopant's or impurity's charge states, levels and formation energy", "of": {"defect": "Zn on In's site"}, "series": ["Guests on In's site in InAl3As4 (P-43m)", "Zn on In's site in different crystals"], "results": {"r²SCAN": {"method": {"name": "r²SCAN supercell at one k-point, searched from several starting structures in PBEsol, corrected for its size, and set against HSE06's band edges, with the energies of the states that are stable or nearly so from a larger supercell of 96 atoms", "program": "VASP 6.6.1 for the supercells and the alignment of the band edges, and our DFT code for the host's permittivities, gap in HSE06 and competing phases, with our own scripts for the search, the relaxations and the size correction", "known_error": "As it's run here, 23 levels of single acceptors were 0.20 eV from measured ones on average, or 48% of their mean depth, and mostly too deep. It gave no value for 1 more, which may be the harder ones. The tests of the method as it's run here weren't blind: the calculation, and our rules for which values count, were refined after results on those cases had been seen, though nothing was fitted to them. With earlier builds and no larger supercell, a blind test missed our pass mark on 15 acceptors, whose depths were 0.20 eV from measured ones on average (75% of the mean depth), and mostly too large. Formation energies were checked only for 8 interstitial 3d metals in Si, and were 0.43 eV (16%) from measured ones on average, and mostly too low.", "formation_energies": "They are VASP's, all lowered by 0.01 eV, which is our DFT code's difference from it on single points at a charge of −1, each with its own elements. That is because VASP's PAW files here are lighter."}, "values": {"host_band_gap_in_HSE06_eV": 2.15, "stable_charges": [0, -1], "transition_levels": [{"charges": "0/-1", "rests_on": "a hydrogen-like model with r²SCAN's band mass", "above_valence_band_eV": 0.09, "below_conduction_band_eV": 2.06, "kind": "shallow acceptor"}], "formation_energy_with_fermi_level_at_valence_band_top_eV": {"0": 0.85, "-1": 0.93}, "formation_energy_with_fermi_level_in_mid_gap_eV": -0.14, "growth_for_these_energies": {"favours_the_defect": "most", "chemical_potentials_from_elements_at_0_K_eV": {"Zn": -0.22, "In": -0.56}, "in_equilibrium_with": ["the phases into which the crystal would decompose, in its place", "solid Zn₃As₂ from the Materials Project", "solid ZnAs₂ from the Materials Project", "solid InAs from the Materials Project"]}}, "bader_charges": {"method": "Bader's partition of r²SCAN's density in our DFT code, on VASP's structures and spins, in units of e. They are usually much smaller than formal charges.", "by_the_cell's_charge": {"−1": {"guest": 0.59, "atom_that_it_replaces": 0.83, "nearest_neighbours": [{"element": "As", "count": 4, "mean_charge": -1.85, "in_the_perfect_crystal": -1.78}]}}}, "second_code": {"method": "Our DFT code repeated the stable states in r²SCAN as single points on VASP's structures and spins, with its own PAW files and its own energies of the elements. It then searched each for a lower electronic state, with the spin free and the atoms held. The structures, the band edges, any change in a larger supercell and any hydrogen-like estimate are taken from the first calculation, so those aren't checked.", "formation_energy_from_the_elements_in_mid_gap": {"VASP_eV": 0.21, "dft_eV": 0.19, "difference_as_percent": -6.8}, "search_by_charge": {"−1": "It found no state more than 0.05 eV lower."}}}, "HSE06": {"method": {"name": "HSE06 supercell at one k-point, with the atoms relaxed from where r²SCAN left them after a search in PBEsol, and corrected for its size, with r²SCAN's changes of energy in a larger supercell of 96 atoms", "program": "Our DFT code, after the semilocal runs in VASP 6.6.1, with our own scripts for the search, the relaxations and the size correction", "known_error": "As it's run here, 22 levels of single acceptors were 0.12 eV from measured ones on average, or 29% of their mean depth. It gave no value for 2 more, which may be the harder ones. The tests of the method as it's run here weren't blind: the calculation, and our rules for which values count, were refined after results on those cases had been seen, though nothing was fitted to them."}, "values": {"host_band_gap_eV": 2.15, "stable_charges": [0, -1], "transition_levels": [{"charges": "0/-1", "rests_on": "a hydrogen-like model with r²SCAN's band mass", "above_valence_band_eV": 0.09, "below_conduction_band_eV": 2.07, "kind": "shallow acceptor"}]}}, "DD-RSH-CAM": {"method": {"name": "DD-RSH-CAM supercell at one k-point, with the atoms relaxed from where r²SCAN left them after a search in PBEsol, and corrected for its size, with r²SCAN's changes of energy in a larger supercell of 96 atoms", "program": "Our DFT code, after the semilocal runs in VASP 6.6.1, with our own scripts for the search, the relaxations and the size correction", "known_error": "As it's run here, 20 levels of single acceptors were 0.53 eV from measured ones on average, or 122% of their mean depth, and mostly too deep. We count that as a miss. It gave no value for 4 more, which may be the harder ones. The tests of the method as it's run here weren't blind: the calculation, and our rules for which values count, were refined after results on those cases had been seen, though nothing was fitted to them."}, "values": {"host_band_gap_eV": 2.26, "stable_charges": [0, -1], "transition_levels": [{"charges": "0/-1", "rests_on": "a hydrogen-like model with r²SCAN's band mass", "above_valence_band_eV": 0.09, "below_conduction_band_eV": 2.17, "kind": "shallow acceptor"}]}}}, "agreement": "The functionals r²SCAN, HSE06 and DD-RSH-CAM agree that this defect can turn negative (an acceptor level), and that it is stable at a charge of 0 and −1. A level counts here however deep it is, and needn't dope the crystal. The one level that can be compared is (0/−1): r²SCAN, HSE06 and DD-RSH-CAM make it shallow by the same hydrogen-like model, and differ by under 1% of the gap. These results aren't independent: the hybrids start from r²SCAN's structures and spins, or from each other's, and try no other charge, and r²SCAN takes HSE06's band edges.", "formation_energy_from_the_elements_in_mid_gap": {"about": "The guest comes from its element at 0 K, and any atom that it replaces returns to its own, so no compound limits their chemical potentials. The Fermi level is in the middle of HSE06's gap, and each method has its own lowest charge there. The elements have r²SCAN's structures and magnetic orders in each method, but for weak moments and moves worth under 0.05 eV, and any change that r²SCAN found in a larger supercell is added in each. Unless it's noted otherwise, the r²SCAN and rev-vdW-DF2 values are VASP's, shifted by our DFT code's difference from it on single points in r²SCAN. The HSE06 value comes from the same code and supercells as its levels, with no dispersion forces. The rev-vdW-DF2 value comes from single points in VASP on r²SCAN's structures and spins, at each charge within 0.5 eV of the lowest in r²SCAN. HSE06's and rev-vdW-DF2's formation energies haven't been checked against measurements.", "r²SCAN": {"program": "VASP, shifted towards our DFT code", "charge": -1, "energy_eV": 0.19}, "HSE06": {"program": "our DFT code", "charge": -1, "energy_eV": 0.1, "by_charge_with_fermi_level_at_valence_band_top_eV": {"−1": 1.18}}, "rev-vdW-DF2": {"program": "VASP, shifted towards our DFT code", "charge": -1, "energy_eV": -0.08}, "agreement": {"on_the_sign": "too near zero to tell", "spread_eV": 0.27, "spread_as_percent_of_the_mean_size": 219}}, "explaining_quantities": {"about": "These are for the first supercell, and the charges that came out stable, except those whose energy is only an estimate. Each functional relaxes from the last one's structure, and stops once it's predicted to gain under 8 meV more (16 in r²SCAN, after its first step), so distances may be a few hundredths of an Å off its own minimum, or still the last one's. One k-point can split bonds that should be equal, by as much as 6% for a soft centre in a narrow gap, and so a splitting of that size doesn't show a real distortion. A guest's move off its site may be false too. Orbitals are Kohn–Sham ones at the supercell's one k-point, which misses the band edges, and count from that functional's own valence-band top with no correction for the cell's charge, so they aren't transition levels. The nearest atoms needn't all be bonded.", "host_band_edges_on_r²SCAN's_structure_with_the_mean_potentials_aligned": {"r²SCAN": {"valence_band_top_eV": 0.0, "conduction_band_bottom_eV": 1.87}, "HSE06": {"valence_band_top_eV": -0.21, "conduction_band_bottom_eV": 1.94}}, "host_static_permittivity_in_r²SCAN_principal_values": [11.2, 11.2, 11.2], "r²SCAN": {"moments_and_shares": "within VASP's atomic spheres", "nearest_atoms_of_the_replaced_atom_Å": {"As": [2.61, 2.61, 2.61, 2.61]}, "by_charge": {"-1": {"nearest_atoms_Å": {"As": [2.46, 2.46, 2.46, 2.46]}, "guest_off_its_site_Å": 0.01, "largest_move_of_a_host_atom_Å": 0.15, "the_cell's_moment_μB": 0, "highest_filled_orbital": {"eV": -0.27, "percent_on_the_guest": 7}, "lowest_empty_orbital": {"eV": 2.32, "percent_on_the_guest": 2}}}}, "HSE06": {"moments_and_shares": "Hirshfeld's and Voronoi's, in our DFT code", "nearest_atoms_of_the_replaced_atom_Å": {"As": [2.6, 2.6, 2.6, 2.6]}, "by_charge": {"-1": {"nearest_atoms_Å": {"As": [2.47, 2.47, 2.47, 2.47]}, "guest_off_its_site_Å": 0.0, "largest_move_of_a_host_atom_Å": 0.13, "the_cell's_moment_μB": 0, "highest_filled_orbital": {"eV": -0.33, "percent_on_the_guest": 5}, "lowest_empty_orbital": {"eV": 2.61, "percent_on_the_guest": 1}}}}, "DD-RSH-CAM": {"moments_and_shares": "Hirshfeld's and Voronoi's, in our DFT code", "nearest_atoms_of_the_replaced_atom_Å": {"As": [2.61, 2.61, 2.61, 2.61]}, "by_charge": {"-1": {"nearest_atoms_Å": {"As": [2.48, 2.48, 2.49, 2.49]}, "guest_off_its_site_Å": 0.0, "largest_move_of_a_host_atom_Å": 0.13, "the_cell's_moment_μB": 0, "highest_filled_orbital": {"eV": -0.33, "percent_on_the_guest": 5}, "lowest_empty_orbital": {"eV": 2.71, "percent_on_the_guest": 1}}}}}, "structure": {"host": {"relaxed_in": "r²SCAN", "relaxed_by": "our DFT code", "cell": {"a": 5.781}, "sites": [["In", "1a", 0, 0, 0], ["Al", "3c", 0, 0.5, 0.5], ["As", "4e", 0.2605, 0.2605, 0.2605]], "starting_structure": "an ordered model of a disordered alloy, made by putting other elements into a structure from the Materials Project or the Crystallography Open Database and relaxing it with the learned potential PET-OMat"}, "defect_in_r²SCAN": {"supercell_vectors_Å": [[-5.781, -5.781, 5.781], [-5.781, 5.781, 5.781], [-5.781, 0.0, -11.561]], "the_16_nearest_atoms_from_the_guest_by_charge_Å": {"-1": [["As", -1.42, -1.41, 1.42], ["As", 1.42, -1.42, -1.42], ["As", 1.41, 1.43, 1.42], ["As", -1.42, 1.43, -1.42], ["Al", 2.85, 0.03, 2.86], ["Al", 2.85, 2.86, 0.02], ["Al", 2.85, -2.85, -0.03], ["Al", -2.86, 0.03, -2.85], ["Al", -0.03, -2.85, 2.85], ["Al", -0.02, 2.86, -2.85], ["Al", 0.03, -2.85, -2.85], ["Al", -2.86, -2.85, 0.03], ["Al", -2.85, 2.86, -0.01], ["Al", 0.01, 2.86, 2.85], ["Al", 2.85, -0.01, -2.86], ["Al", -2.86, -0.01, 2.86]]}}}, "notes": {"on all the methods": ["Charges from +1 to −1 were calculated, in a supercell of 48 atoms whose images lie 10.0 Å apart. There, at one mean-value k-point, away from Γ, VASP relaxed twelve defect structures with PBEsol, and then, with r²SCAN, the best at each charge that the defect held. A relaxation stops, often at its first step in the second functional, once it is predicted to gain under 4 meV more in the first or 8 meV in the second (16 after its first step), and that gain is counted. One that runs out of steps may have up to 50 meV left. The size correction (after Kumagai and Oba) uses a static permittivity of 11.2. Of the structures in PBEsol, 4 began from random distortions, at a charge of −1. Where PBEsol left other forms near the best there, the lowest few were relaxed in r²SCAN too. That stage found no clearly lower state that is counted.", "Only the nearest neighbours are listed, so longer bonds may be left out.", "Every value leaves out spin–orbit coupling, which in r²SCAN narrows the host's gap by 0.10 eV (5%).", "The host was relaxed with its symmetry kept. On a coarser k-mesh that both codes took, VASP's gap with the supercell's PAW files differs from our DFT code's in HSE06 by +0.001 eV (+0.0%), and in DD-RSH-CAM by +0.015 eV (+0.7%).", "DD-RSH-CAM's share of exact exchange comes from the electronic permittivity in r²SCAN, and wasn't made self-consistent. Fitted to the screening in the random-phase approximation on r²SCAN's bands, its inverse range is 1.19 Å⁻¹.", "The search can still miss a lower structure. In 91 settled defects of a random sample, twelve further random starting structures at each charge that they held lowered the least energy at some Fermi level by over 0.1 eV in 11, in r²SCAN's first supercell. The median of those falls was 0.4 eV (17% of the gap), and the largest 1.9 eV. Counting unstable charges too, 27 of 424 states fell by over 0.1 eV. This record's values include no such further random structures.", "To scale any error here, 0.1 eV is 4.6% of this crystal's gap in HSE06. The tests and other runs of ours that the methods' notes cite mostly used earlier builds of the programs."], "on r²SCAN": ["Aligned by the mean electrostatic potential, HSE06's valence-band top lies 0.21 eV below r²SCAN's, and its conduction-band bottom 0.07 eV above r²SCAN's, whose gap is 1.87 eV with the supercell's settings. Unless it is said below, a deep level stays put while those edges move, so its depth changes by that edge's shift.", "With r²SCAN, VASP also relaxed the states that are stable or nearly so in a larger supercell, of 96 atoms whose images lie 14.2 Å apart, and corrected them likewise. That changed their energies by −0.01 eV at −1. The results include those changes, while the structures are the first cell's. Any other charge takes the change of the nearest one that was repeated. Counting from the valence-band top, the first cell alone gave (0/−1) shallow, about 0.086 eV from the valence-band top by a hydrogen-like model.", "The level (0/−1) is shallow: no deeper state of its hole was found by a search that began in PBEsol, and a hydrogen-like model with a calculated band mass of 0.8 free-electron masses binds it by roughly 0.086 eV.", "At a charge of −1, it has 4 As at 2.46 Å, where In had 4 As at 2.61 Å.", "These energies put the crystal 11 meV per atom above its competing phases of other formulas, which is within the functional's error, so it is taken as level with them, which narrows the chemical potentials' range or fixes them.", "With the Fermi level less than 1.22 eV below the conduction-band bottom its energy is below zero, so it would form until it had pushed the Fermi level back.", "The chemical potentials rest on energies at 0 K in r²SCAN, by our DFT code, of the elements, the host and any competing phases, each relaxed within its symmetry and searched for lower magnetic states in small cells. Those phases were picked from lists of known and predicted crystals by earlier calculations and learned potentials' estimates, so one may have been missed. Unmeasured cells that seem to be only the host with a little of the guest weren't counted."], "on HSE06": ["Our DFT code then relaxed the perfect cell and two of the defect's structures in HSE06, on the same lattice. The perfect cell's atoms moved by up to 0.01 Å, which gained 0.00 eV, and the defect's structures were given the same moves beforehand. The valence-band top and the gap of 2.15 eV are HSE06's by our DFT code for the crystal's own cell, whose atoms were relaxed likewise, but on a k-mesh and with its symmetry kept. That hardly changed the gap.", "At each structure's end our DFT code searched for a lower electronic state, with the net spin free. The atoms were held in that search, so it can miss a state that is lower only once they have moved. For the states that count it found none more than 0.03 eV lower.", "With r²SCAN, VASP also relaxed the states that are stable or nearly so in a larger supercell, of 96 atoms whose images lie 14.2 Å apart, and corrected them likewise. That changed their energies by −0.01 eV at −1. HSE06 wasn't run in that cell, and its energies at those charges are given the same changes. Any other charge takes the change of the nearest one that was repeated.", "As the Fermi level rises through the gap, the defect's charge goes from 0 to −1. (0/−1) is shallow: no deeper state of its hole was found, and a hydrogen-like model with a calculated band mass of 0.8 free-electron masses binds it by roughly 0.086 eV. No positive state was found to be stable in the gap.", "Counting from the valence-band top, the study from r²SCAN's energies, in the same gap, has (0/−1) shallow, about 0.086 eV from the valence-band top by a hydrogen-like model.", "At a charge of −1, it has 4 As at 2.47 Å, where In had 4 As at 2.60 Å.", "The defect's own relaxation in HSE06 gained 0.05 eV at 0 and 0.01 eV at −1.", "A shallow level's depth isn't the hybrid's own, since the model takes the mass and permittivity that the study in r²SCAN used."], "on DD-RSH-CAM": ["Our DFT code then relaxed the perfect cell and two of the defect's structures in DD-RSH-CAM, on the same lattice. The perfect cell's atoms hardly moved. The valence-band top and the gap of 2.26 eV are DD-RSH-CAM's by our DFT code for the crystal's own cell, whose atoms were relaxed likewise, but on a k-mesh and with its symmetry kept. That hardly changed the gap. DD-RSH-CAM's share of exact exchange falls from 100% at short range to 11% at long range, which is the inverse of the crystal's electronic permittivity, and is half way between at 0.4 Å.", "At each structure's end our DFT code searched for a lower electronic state, with the net spin free. The atoms were held in that search, so it can miss a state that is lower only once they have moved. For the states that count it found none more than 0.03 eV lower.", "With r²SCAN, VASP also relaxed the states that are stable or nearly so in a larger supercell, of 96 atoms whose images lie 14.2 Å apart, and corrected them likewise. That changed their energies by −0.01 eV at −1. DD-RSH-CAM wasn't run in that cell, and its energies at those charges are given the same changes. Any other charge takes the change of the nearest one that was repeated.", "As the Fermi level rises through the gap, the defect's charge goes from 0 to −1. (0/−1) is shallow: no deeper state of its hole was found, and a hydrogen-like model with a calculated band mass of 0.8 free-electron masses binds it by roughly 0.086 eV. No positive state was found to be stable in the gap.", "Counting from the valence-band top, the study from r²SCAN's energies, in HSE06's gap of 2.2 eV, has (0/−1) shallow, about 0.086 eV from the valence-band top by a hydrogen-like model.", "At a charge of −1, it has 4 As at 2.48 Å, where In had 4 As at 2.61 Å.", "The defect's own relaxation in DD-RSH-CAM gained 0.06 eV at 0 and 0.01 eV at −1.", "A shallow level's depth isn't the hybrid's own, since the model takes the mass and permittivity that the study in r²SCAN used."]}, "run_times": ["HSE06 single point, with a search for lower states, in our DFT code (48 atoms): 124 s on 8 vCPUs (AMD EPYC).", "HSE06 relaxation, with a search for lower states, in our DFT code, 3 runs (48 atoms): 80 to 347 s each on 8 vCPUs (AMD EPYC, Intel Xeon).", "HSE06 band edges of the host in our DFT code, 2 runs (8 atoms): 7 to 12 s each on 16 vCPUs (AMD EPYC).", "HSE06 relaxation of the host's own cell in our DFT code (8 atoms): 13 s on 8 vCPUs (AMD EPYC).", "DD-RSH-CAM single point, with a search for lower states, in our DFT code (48 atoms): 121 s on 8 vCPUs (AMD EPYC).", "DD-RSH-CAM relaxation, with a search for lower states, in our DFT code, 3 runs (48 atoms): 56 to 446 s each on 8 vCPUs (AMD EPYC, Intel Xeon).", "DD-RSH-CAM band edges of the host in our DFT code, 2 runs (8 atoms): 8 to 15 s each on 16 vCPUs (AMD EPYC).", "DD-RSH-CAM relaxation of the host's own cell in our DFT code (8 atoms): 19 s on 8 vCPUs (AMD EPYC).", "HSE06 single point of a reference in our DFT code, 2 runs (1 to 2 atoms): 15 s each on 8 vCPUs (AMD EPYC).", "r²SCAN single point, with a search for lower states, in our DFT code, 2 runs (48 atoms): 37 to 46 s each on 8 vCPUs (AMD EPYC, Intel Xeon).", "r²SCAN single point of a reference in our DFT code, 2 runs (1 to 2 atoms): 3 to 4 s each on 8 vCPUs (AMD EPYC)."]}